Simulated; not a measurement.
{"formula": "Zn2Ti3O8", "space_group": "C2/m", "property": "Bader charges", "method": {"name": "r²SCAN, with Bader's analysis of the density", "program": "our DFT code", "known_error": "In our tests on over 100 crystals, our DFT code's and VASP's mean charges of an element differed by 0.01 e in the median, and by about 0.3 e at most, in perchlorates, where our DFT code's match a calculation with all the electrons."}, "notes": ["Sites are numbered by element in the order of the structure's list, and are given only where an element's atoms differ by 0.05 e or more.", "A Bader charge is not an oxidation state: in a salt it's usually smaller, and in an alloy it also counts how the atoms share the space.", "Our own script averages the atoms' charges, and gives any maximum of the density on a bond between two like atoms of a non-metal or metalloid to those atoms.", "The remaining notes are on the crystal's structure and ground state.", "The gap in r²SCAN is typically 20 to 30% too narrow, by our tests."], "structure": {"cell": {"a": 10.193, "b": 5.997, "c": 5.074, "beta": 111.5}, "sites": [["Zn", "4i", 0.3157, 0, 0.846], ["Ti", "2a", 0, 0, 0], ["Ti", "4h", 0, 0.2661, 0.5], ["O", "4i", 0.1112, 0, 0.7495], ["O", "4i", 0.3898, 0, 0.2744], ["O", "8j", 0.1062, 0.2319, 0.2573]], "relaxed_in": "r²SCAN", "starting_structure": "a calculated one from the Alexandria database"}, "values": {"mean_charges_e": {"Zn": 1.38, "Ti": 2.33, "O": -1.22}, "charges_of_unlike_sites_e": {"O1": -1.29, "O2": -1.18, "O3": -1.21}, "mean_basin_volumes_Å3": {"Zn": 10.6, "Ti": 6.8, "O": 12.8}}, "ground_state": {"method": "r²SCAN", "program": "our DFT code", "energy_above_hull_meV_per_atom": 47, "magnetic_order": "none"}, "notes_on_the_results": {"notes": ["The remaining notes are on the crystal's structure and ground state.", "The crystal lies 47 meV per atom above another structure of this formula, one from the Materials Project in space group P4_332."]}, "run_times": {"this_property": ["Our DFT code, r²SCAN single point with Bader charges (13 atoms, 288 k-points): 21 s on 4 vCPUs (AMD EPYC)."]}}